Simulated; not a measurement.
{"formula": "C14H26Cu2N4O10", "space_group": "P-1", "property": "surface energy and band edges", "of": {"face": "(1 0 0)", "terminations": ["H, with HO (out of H2O) at 0.43 Å, CO at 0.79 Å, C (out of CH) at 0.94 Å and O at 1.16 Å beneath it as cut", "H (out of CH), with H at 0.38 Å, H (out of H2O) at 0.50 Å, HNO at 0.77 Å and H at 1.30 Å beneath it as cut"]}, "method": {"name": "r²SCAN+rVV10 on a slab", "program": "dft"}, "notes": ["The cut isn't flat, but goes round some atoms.", "The cut breaks 2.7 Cu–O (2.03 to 2.40 Å) bonds per nm², besides 4.0 H···O (1.68 to 1.89 Å) hydrogen bonds, for the two new faces together.", "The slab's two sides differ, so its energy and stress are their means, and any pair of numbers is in the order of the terminations.", "The slab is bare and stoichiometric. A learned potential (PET-OMat) chose its cut.", "The remaining notes are on the crystal's structure and ground state.", "r²SCAN binds monovalent Cu in oxides too weakly against divalent Cu and the metal, by about 0.1 eV for each Cu atom in our test against measurement. So it makes Cu₂O unstable against CuO and Cu, though the real one is stable.", "Without a U, the gap in r²SCAN+rVV10 of a compound with moments on an open d shell can be several times too narrow.", "r²SCAN+rVV10 can choose the wrong magnetic order, or give one to a crystal that really has none."], "caution": "Some of these results are doubtful; see the notes after them.", "values": {"mean_surface_energy_J_per_m2": null, "ionisation_energy_eV": null, "electron_affinity_eV": null}, "structure": {"cell": {"a": 7.357, "b": 8.605, "c": 8.788, "alpha": 100.45, "beta": 93.25, "gamma": 114.87}, "sites": [["N", "2i", 0.1063, 0.8751, 0.1259], ["N", "2i", 0.3428, 0.5329, 0.1707], ["H", "2i", 0.0169, 0.2286, 0.8539], ["H", "2i", 0.104, 0.2881, 0.5859], ["H", "2i", 0.1744, 0.8242, 0.0464], ["H", "2i", 0.1706, 0.0173, 0.3598], ["H", "2i", 0.2249, 0.4121, 0.166], ["H", "2i", 0.282, 0.6093, 0.1353], ["H", "2i", 0.3099, 0.8941, 0.32], ["H", "2i", 0.3004, 0.1202, 0.853], ["H", "2i", 0.3452, 0.6354, 0.4108], ["H", "2i", 0.3743, 0.0883, 0.25], ["H", "2i", 0.4581, 0.1877, 0.0091], ["H", "2i", 0.4216, 0.2652, 0.661], ["H", "2i", 0.4956, 0.5206, 0.373], ["Cu", "1a", 0, 0, 0], ["Cu", "1e", 0.5, 0.5, 0], ["C", "2i", 0.0464, 0.6614, 0.6021], ["C", "2i", 0.056, 0.3799, 0.5482], ["C", "2i", 0.0787, 0.8311, 0.7091], ["C", "2i", 0.1043, 0.5403, 0.6509], ["C", "2i", 0.2321, 0.586, 0.8064], ["C", "2i", 0.2484, 0.974, 0.2723], ["C", "2i", 0.4461, 0.6112, 0.3333], ["O", "2i", 0.0346, 0.1885, 0.1842], ["O", "2i", 0.1981, 0.9727, 0.6819], ["O", "2i", 0.26, 0.4617, 0.8461], ["O", "2i", 0.3072, 0.7419, 0.884], ["O", "2i", 0.3351, 0.1897, 0.9622]], "relaxed_in": "r²SCAN+rVV10", "starting_structure": "a measured one from the Crystallography Open Database", "slab": {"atoms": 168, "thickness_A": 19.8, "surface_cell": {"a": 8.79, "b": 8.61, "gamma": 79.5}}}, "ground_state": {"method": "r²SCAN+rVV10", "program": "dft", "energy_above_hull_meV_per_atom": 142, "magnetic_order": "ferromagnetic", "kind_of_order_is_decided_in_this_method": false}, "notes_on_the_results": {"notes": ["As cut, the slab seems to have an electric field inside, from a polar cut or from charge that passes between its sides, and it wasn't relaxed. Another termination of this face needn't have one. Such a field tilts a slab's levels, and makes its energy depend on its thickness. So its figures are unreliable, and none is given as a value.", "The remaining notes are on the crystal's structure and ground state.", "The magnetic order is undecided, since the lowest states are too close to rank with confidence."], "on_the_method": {"known_error": "None applies, since it gives no value."}}, "run_times": {"this_property": ["The learned potential PET-OMat, first guess at the structure, which DFT may not use (56 atoms): 22 s on 4 vCPUs (Intel Xeon).", "The learned potential PET-OMat, screening and relaxations of candidate slabs, 10 runs: from 9 s (at most 96 atoms) to 22 min (at most 200 atoms, 13 faces) on 16 vCPUs, summing to 47 min.", "r²SCAN+rVV10 relaxation in a fixed cell, 2 runs (4 k-points, spin-polarised, cell with vacuum): 3.0 min (168 atoms, 14 steps) and 10 min (280 atoms, 23 steps) on 16 vCPUs.", "r²SCAN+rVV10 single point, 24 runs (spin-polarised): from 14 s (56 atoms, 24 k-points) to 16 min (168 atoms, 56 k-points, cell with vacuum) on 16 vCPUs, summing to 1.7 h.", "r²SCAN+rVV10 single point with band energies, 2 runs (spin-polarised): 14 s (56 atoms, 18 k-points, bands at 1 k-point) and 5.2 min (280 atoms, 4 k-points, bands at 14 k-points, cell with vacuum) on 16 vCPUs.", "HSE06 single point with band energies (56 atoms, 18 k-points, bands at 4 k-points, spin-polarised): 77 s on 16 vCPUs (Intel Xeon).", "HSE06 single point (168 atoms, 4 k-points, spin-polarised, cell with vacuum): 10 min on 16 vCPUs (AMD EPYC).", "Together these used 47 vCPU-hours.", "These runs were for 7 cuts of its faces together."]}}